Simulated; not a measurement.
{"material": "amorphous SiO₂/largely crystalline HfO₂ with an oxide layer of 75% B and 25% La", "family": "dipole layers between amorphous silica and largely crystalline hafnia", "design": {"dopant": "B", "codopant": "La", "share": 25}, "added_cations_1e14_per_cm2": {"B": 5.44, "La": 1.81}, "method": "Learned potentials made this structure. NEP89 quenched the two films, and PET-MAD relaxed them, and then, with every mass set to 25 u, melted the middle of the stack at 5000 K, held it at 3200 K for 4.5 ps, cooled it to 1400 K in 9 ps and then to 100 K, and relaxed it. r²SCAN at 500 eV (PAW, Γ point, dipole correction) then relaxed it for up to 12 steps, towards 0.12 eV/Å. Atoms tagged 0 stayed where the potentials put them, and those tagged 2 moved as one body. The undoped stacks' and crystalline oxides' values were calculated beforehand in the DFT code, with the same PAW files. A threshold shift is the vacuum step of a blank, which is the same stack with a layer of HfO₂, less this stack's.", "check_against_measurements": "This method missed its check: for six elements, differences between mean shifts were 0.32 V off, where 0.25 was allowed and predicting no change gives 0.44. That supports a large change's direction, and not its size. The other quantities are unchecked.", "limits": "There is no silicon channel, gate metal or fixed charge, and the layer was put at the interface by hand. The potentials have no explicit long-range electrostatics. PET-MAD's energies favour large dipoles more than r²SCAN's do, so it probably exaggerates differences between layers. The slab's free faces can set its gap. The melt's height is fixed by an assumed volume for each oxide, which the added thickness mostly repeats.", "note": "This is one small glass. Its step scatters from glass to glass by 0.6 to 1.2 V, depending on the layer, so only the mean of many is a prediction. A state's shares are as the DFT code divides it among the atoms, and another division would give other shares.", "zero_of_the_shifts": "The blank only adds HfO₂ to HfO₂, which should shift nothing, yet its vacuum step lies 0.26 ± 0.05 V from that of the stack with no layer, for an unknown cause. So the zero of these shifts is unsure by about that much, and those from the blank were mostly more negative than the measured ones.", "threshold_shift_of_all_cells_V": {"mean": -0.348, "standard_error": 0.078, "cells": 126, "mean_from_the_stack_with_no_layer": -0.085}, "r2SCAN": {"vacuum_step_hafnia_less_silica_eV": -2.483, "slab_gap_eV": 3.562, "highest_filled_state_shares": {"Si": 0.02, "O": 0.95, "Hf": 0.0, "B": 0.01, "La": 0.01}, "lowest_empty_state_shares": {"Si": 0.0, "O": 0.37, "Hf": 0.62, "B": 0.0, "La": 0.0}, "threshold_shift_V": 0.957, "largest_force_left_eV_per_angstrom": 0.088, "dopants": {"B": {"effective_coordination_number": 2.96, "oxygen_bond_angstrom": 1.367, "share_of_its_oxygens_on_Si": 0.47, "share_of_its_oxygens_on_Hf": 0.35}, "La": {"effective_coordination_number": 4.59, "oxygen_bond_angstrom": 2.389, "share_of_its_oxygens_on_Si": 0.73, "share_of_its_oxygens_on_Hf": 0.27}}, "Si_O_Si_bridges": 41, "oxygens_on_one_Si": 15, "O_O_bonds": 0}, "structure_from_the_learned_potentials": {"cell_angstrom": [10.5, 10.5, 29.0], "elements": "Si Si O O Si O Si O Si Si O O O O O O Si O O Si O O Si O O O O O Si O O O O Si O O Si Si O O Si O Si Si O O Si Si O O O O O O Si O O O O O O O Si O O Si O Si Si O O Si O O O Hf Hf O Hf Hf O Hf Hf O O O O O O Hf O O O O O O O O O Hf Hf O O O Hf Hf O O O Hf O O O O Hf O Hf O O Hf Hf O Hf Hf Hf Hf O O O O O Hf O Hf O O O O O Hf O O O Hf B B O B O La La O O O O O O O B O B O B O", "tags": "10101111000111100010000110110000000110011110001110101001110001100001000111221222111212212211122122212112111212222121112212112121112222112121112211111111111111111111", "positions_angstrom": [[10.479, 2.7, 12.399], [3.743, 7.962, 6.263], [2.248, 10.291, 14.274], [6.683, 7.696, 8.158], [9.292, 9.183, 12.2], [1.297, 7.824, 9.603], [7.396, 3.016, 13.17], [2.715, 5.618, 9.318], [7.82, 4.75, 7.316], [2.595, 2.684, 7.592], [5.491, 1.182, 6.429], [3.079, 4.211, 18.501], [6.387, 6.34, 13.336], [6.294, 3.044, 11.965], [8.039, 10.19, 11.827], [7.615, 5.301, 8.834], [2.109, 6.927, 8.572], [10.08, 1.79, 8.429], [6.192, 6.699, 10.623], [6.416, 6.373, 9.042], [4.412, 10.348, 8.391], [3.906, 3.559, 7.912], [4.159, 0.345, 6.855], [8.884, 2.936, 12.521], [6.11, 9.913, 10.406], [9.396, 4.462, 7.153], [3.684, 3.056, 12.657], [4.474, 1.411, 10.746], [6.806, 7.455, 6.546], [1.114, 6.364, 7.44], [6.284, 1.548, 8.926], [2.072, 2.208, 9.029], [2.573, 7.153, 5.411], [4.028, 4.717, 9.032], [5.128, 5.672, 8.38], [0.334, 1.994, 10.983], [10.49, 8.774, 9.458], [6.64, 1.864, 7.36], [7.368, 5.939, 6.291], [4.109, 7.22, 12.3], [5.073, 7.8, 16.169], [6.393, 8.662, 15.825], [0.71, 0.256, 13.984], [9.496, 8.738, 6.618], [3.752, 9.564, 5.963], [1.523, 3.654, 6.919], [4.771, 2.854, 11.452], [0.702, 1.42, 9.525], [4.503, 4.062, 10.414], [0.493, 5.216, 5.223], [0.153, 9.958, 12.676], [6.892, 3.44, 7.083], [0.718, 4.13, 12.507], [9.544, 8.254, 8.179], [1.056, 6.641, 5.848], [9.604, 8.508, 10.755], [0.648, 10.282, 9.48], [0.549, 1.822, 13.636], [3.296, 7.754, 7.827], [2.926, 1.389, 6.702], [8.011, 1.134, 6.963], [5.402, 7.394, 17.778], [5.973, 5.379, 14.657], [10.473, 7.84, 5.666], [5.292, 7.533, 5.93], [9.605, 1.288, 6.935], [10.063, 10.273, 6.553], [5.269, 0.523, 9.628], [0.107, 3.94, 6.215], [7.954, 8.522, 6.076], [10.096, 2.412, 5.826], [5.704, 7.205, 12.113], [5.825, 2.025, 20.075], [5.427, 5.758, 19.919], [1.847, 3.951, 21.96], [8.566, 0.45, 23.342], [7.386, 9.187, 17.46], [4.565, 7.456, 21.766], [3.32, 0.452, 23.351], [5.98, 2.201, 22.241], [3.372, 1.983, 19.599], [1.836, 9.14, 18.467], [3.49, 0.344, 15.846], [9.817, 3.954, 21.756], [0.786, 6.268, 13.549], [9.816, 0.453, 21.76], [4.616, 2.205, 23.718], [5.717, 9.087, 20.125], [4.565, 0.456, 21.764], [0.733, 5.702, 22.242], [6.146, 3.821, 18.27], [8.232, 5.568, 19.998], [7.352, 4.327, 14.143], [9.814, 7.453, 21.757], [1.846, 7.454, 21.962], [3.779, 8.723, 15.844], [9.864, 2.204, 23.716], [7.424, 9.203, 23.766], [7.423, 5.698, 23.771], [6.923, 5.708, 18.179], [5.98, 9.202, 22.244], [4.714, 6.532, 15.209], [0.366, 5.768, 20.028], [2.173, 2.202, 23.777], [9.488, 7.167, 19.807], [9.931, 0.682, 19.605], [0.113, 9.06, 19.876], [2.174, 9.203, 23.776], [8.495, 0.183, 18.313], [3.318, 7.452, 23.353], [7.095, 0.452, 21.95], [4.566, 3.959, 21.766], [1.845, 0.452, 21.963], [6.839, 5.727, 16.088], [0.733, 2.202, 22.245], [10.298, 4.978, 15.85], [7.05, 1.868, 18.308], [2.699, 7.358, 18.599], [9.865, 9.198, 23.716], [8.569, 7.448, 23.343], [9.683, 4.04, 19.64], [7.422, 2.2, 23.765], [4.495, 0.263, 19.589], [1.976, 2.526, 18.197], [0.732, 9.201, 22.245], [4.334, 7.59, 19.647], [7.096, 3.952, 21.951], [9.016, 8.732, 16.334], [7.174, 1.958, 16.349], [0.254, 3.65, 17.843], [7.092, 7.45, 21.958], [3.318, 3.952, 23.352], [9.864, 5.699, 23.713], [8.568, 3.949, 23.341], [7.968, 7.596, 18.525], [3.392, 10.308, 17.835], [4.615, 5.703, 23.728], [5.218, 1.032, 15.333], [2.172, 5.703, 23.772], [4.572, 3.755, 19.609], [3.134, 9.314, 20.133], [0.551, 2.41, 20.139], [4.617, 9.204, 23.722], [5.978, 5.7, 22.249], [6.477, 1.567, 15.247], [1.33, 5.062, 13.285], [7.064, 1.685, 14.018], [9.98, 4.488, 17.009], [2.578, 1.988, 16.433], [2.731, 7.562, 13.974], [8.935, 6.378, 14.599], [8.953, 8.086, 13.282], [10.318, 10.399, 15.289], [8.582, 2.356, 19.546], [4.85, 4.204, 14.354], [0.931, 0.62, 18.376], [6.309, 8.689, 12.369], [0.855, 8.778, 16.719], [10.239, 9.31, 16.131], [5.959, 0.195, 18.09], [6.817, 9.633, 11.545], [8.832, 4.821, 17.775], [3.716, 4.035, 13.616], [2.642, 4.894, 13.796]]}, "structure_after_r2SCAN": {"cell_angstrom": [10.5, 10.5, 29.0], "elements": "Si Si O O Si O Si O Si Si O O O O O O Si O O Si O O Si O O O O O Si O O O O Si O O Si Si O O Si O Si Si O O Si Si O O O O O O Si O O O O O O O Si O O Si O Si Si O O Si O O O Hf Hf O Hf Hf O Hf Hf O O O O O O Hf O O O O O O O O O Hf Hf O O O Hf Hf O O O Hf O O O O Hf O Hf O O Hf Hf O Hf Hf Hf Hf O O O O O Hf O Hf O O O O O Hf O O O Hf B B O B O La La O O O O O O O B O B O B O", "tags": "10101111000111100010000110110000000110011110001110101001110001100001000111221222111212212211122122212112111212222121112212112121112222112121112211111111111111111111", "positions_angstrom": [[10.368, 2.508, 12.388], [3.743, 7.962, 6.263], [2.125, 10.072, 14.189], [6.683, 7.696, 8.158], [9.198, 9.016, 12.151], [1.298, 7.811, 9.618], [7.283, 2.766, 13.057], [2.715, 5.617, 9.317], [7.82, 4.75, 7.316], [2.595, 2.684, 7.592], [5.491, 1.182, 6.429], [2.812, 3.822, 18.358], [6.304, 6.135, 13.255], [6.176, 2.862, 11.882], [7.954, 10.042, 11.862], [7.615, 5.301, 8.834], [2.109, 6.927, 8.572], [10.08, 1.79, 8.429], [6.226, 6.664, 10.619], [6.416, 6.373, 9.042], [4.412, 10.348, 8.391], [3.906, 3.559, 7.912], [4.159, 0.345, 6.855], [8.764, 2.682, 12.41], [6.038, 9.89, 10.446], [9.396, 4.462, 7.153], [3.506, 2.919, 12.529], [4.354, 1.359, 10.647], [6.806, 7.455, 6.546], [1.114, 6.364, 7.44], [6.284, 1.548, 8.926], [2.072, 2.208, 9.029], [2.573, 7.153, 5.411], [4.028, 4.717, 9.032], [5.128, 5.672, 8.38], [0.341, 1.885, 10.982], [10.488, 8.751, 9.446], [6.64, 1.864, 7.36], [7.368, 5.939, 6.291], [4.038, 7.009, 12.181], [4.871, 7.487, 16.008], [6.173, 8.36, 15.652], [0.584, 0.054, 13.942], [9.496, 8.738, 6.618], [3.752, 9.564, 5.963], [1.523, 3.654, 6.919], [4.65, 2.771, 11.371], [0.713, 1.386, 9.502], [4.479, 4.054, 10.415], [0.493, 5.216, 5.223], [0.068, 9.764, 12.629], [6.892, 3.44, 7.083], [0.502, 3.975, 12.575], [9.544, 8.254, 8.179], [1.056, 6.641, 5.848], [9.548, 8.431, 10.69], [0.654, 10.251, 9.447], [0.402, 1.623, 13.637], [3.296, 7.754, 7.827], [2.926, 1.389, 6.702], [8.011, 1.134, 6.963], [5.205, 7.069, 17.61], [5.828, 5.12, 14.521], [10.473, 7.84, 5.666], [5.292, 7.533, 5.93], [9.605, 1.288, 6.935], [10.063, 10.273, 6.553], [5.263, 0.505, 9.612], [0.107, 3.94, 6.215], [7.954, 8.522, 6.076], [10.096, 2.412, 5.826], [5.634, 7.081, 12.08], [5.576, 1.609, 19.897], [5.185, 5.346, 19.738], [1.58, 3.516, 21.766], [8.3, 0.015, 23.148], [7.146, 8.79, 17.308], [4.298, 7.021, 21.573], [3.053, 0.018, 23.158], [5.714, 1.767, 22.048], [3.132, 1.584, 19.422], [1.615, 8.736, 18.261], [3.4, 0.045, 15.721], [9.551, 3.52, 21.562], [0.666, 6.098, 13.564], [9.55, 0.018, 21.566], [4.349, 1.771, 23.524], [5.486, 8.681, 19.933], [4.299, 0.021, 21.57], [0.467, 5.268, 22.048], [5.907, 3.42, 18.085], [8.015, 5.156, 19.832], [7.211, 4.07, 14.031], [9.548, 7.019, 21.563], [1.579, 7.019, 21.768], [3.577, 8.42, 15.721], [9.597, 1.77, 23.522], [7.157, 8.768, 23.572], [7.156, 5.263, 23.577], [6.715, 5.309, 18.01], [5.714, 8.768, 22.05], [4.545, 6.25, 15.029], [0.147, 5.329, 19.854], [1.906, 1.768, 23.584], [9.283, 6.735, 19.6], [9.698, 0.261, 19.416], [-0.1, 8.636, 19.696], [1.908, 8.768, 23.583], [8.208, -0.232, 18.216], [3.052, 7.018, 23.16], [6.829, 0.017, 21.756], [4.299, 3.525, 21.572], [1.579, 0.018, 21.77], [6.652, 5.422, 15.974], [0.466, 1.767, 22.052], [10.051, 4.538, 15.644], [6.817, 1.472, 18.145], [2.489, 6.958, 18.366], [9.598, 8.764, 23.522], [8.303, 7.014, 23.149], [9.452, 3.616, 19.444], [7.156, 1.765, 23.571], [4.247, -0.139, 19.403], [1.74, 2.128, 18.02], [0.465, 8.767, 22.051], [4.098, 7.181, 19.45], [6.829, 3.518, 21.758], [8.781, 8.486, 16.181], [7.047, 1.578, 16.209], [0.004, 3.206, 17.639], [6.826, 7.015, 21.764], [3.052, 3.517, 23.159], [9.598, 5.265, 23.519], [8.302, 3.515, 23.147], [7.773, 7.178, 18.332], [3.136, 9.956, 17.683], [4.349, 5.268, 23.534], [5.093, 0.739, 15.128], [1.906, 5.268, 23.579], [4.329, 3.352, 19.413], [2.897, 8.891, 19.938], [0.317, 1.985, 19.952], [4.351, 8.77, 23.529], [5.712, 5.265, 22.056], [6.359, 1.251, 15.077], [1.188, 4.872, 13.313], [6.966, 1.413, 13.868], [9.749, 4.068, 16.812], [2.437, 1.655, 16.281], [2.58, 7.421, 13.761], [8.801, 6.077, 14.394], [8.859, 7.871, 13.182], [10.182, 10.139, 15.221], [8.348, 1.95, 19.381], [4.719, 3.935, 14.247], [0.671, 0.21, 18.165], [6.161, 8.584, 12.381], [0.612, 8.353, 16.53], [10.03, 9.002, 15.985], [5.689, -0.175, 17.88], [6.715, 9.531, 11.575], [8.63, 4.444, 17.61], [3.562, 3.841, 13.532], [2.501, 4.697, 13.775]]}, "run_times": ["melt and quench of 2 cells with the learned potential PET-MAD, 64 runs (164 atoms): 2,804 to 8,060 s each on 4 vCPUs (AMD EPYC, Intel Xeon).", "r²SCAN relaxation, 128 runs (164 atoms): 140 to 1,223 s each on 16 vCPUs (AMD EPYC, Intel Xeon).", "HSE06 single point, 4 runs (164 atoms): 433 to 554 s each on 16 vCPUs (AMD EPYC)."]}